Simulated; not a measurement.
{"formula": "La4MgCo", "space_group": "F-43m", "property": "surface energy and work function", "of": {"face": "(1 1 1)", "terminations": ["3 La, with Mg at 0.62 Å, 3 La at 1.28 Å and 3 Co at 1.67 Å beneath it as cut", "3 La, with Mg3Co at 0.16 Å beneath it as cut"]}, "method": {"name": "r²SCAN on a slab", "program": "dft", "known_error": "In our r²SCAN tests, work functions were 0.2 eV too low on average and up to 0.7 (37 faces of 16 crystals), and five elements' mean surface energies within 21% of measurement; compounds' are untested."}, "notes": ["The slab has no spin, so any moment that Co would take up at the face is left out.", "The surface stress is rough: in our test on one face of a metal, it went from 0.8 to 1.9 N/m with the mesh and the thickness.", "The cut breaks 17.2 La–La (3.59 to 3.84 Å), 10.3 La–Mg (3.68 Å), 6.9 La–Co (2.91 to 3.58 Å) and 3.4 Mg–Mg (3.11 Å) bonds per nm², for the two new faces together.", "The slab's two sides differ, so its energy and stress are their means, and any pair of numbers is in the order of the terminations.", "The slab is bare and stoichiometric. A learned potential (PET-OMat) chose its cut and starting positions, from which r²SCAN relaxed it, with its middle held. A reconstruction may have been missed, and no other thickness was tried.", "The remaining notes are on the crystal's structure and ground state.", "r²SCAN puts the magnetic metals Cr, Fe and Co too low in energy beside many of their compounds, so one that has been made can seem unstable, most of all where that element is among its competing phases."], "caution": "Some of these results are doubtful; see the notes after them.", "structure": {"cell": {"a": 14.185}, "sites": [["La", "16e", 0.0933, 0.0933, 0.0933], ["La", "24f", 0.3089, 0, 0], ["La", "24g", 0.5624, 0.25, 0.25], ["Mg", "16e", 0.3275, 0.3275, 0.3275], ["Co", "16e", 0.8898, 0.8898, 0.8898]], "relaxed_in": "r²SCAN", "starting_structure": "a calculated one from the Materials Project", "slab": {"atoms": 48, "thickness_A": 16.4, "surface_cell": {"a": 10.03, "b": 10.03, "gamma": 120.0}}}, "values": {"mean_surface_energy_J_per_m2": 0.75, "work_function_eV": [2.78, 2.69], "mean_tensile_surface_stress_averaged_over_directions_N_per_m": 0.6, "outer_atoms_move_out_from_slab_middle_A": [{"La": -0.25}, {"La": 0.21}]}, "ground_state": {"method": "r²SCAN", "program": "dft", "energy_above_hull_meV_per_atom": 19, "magnetic_order": "none"}, "notes_on_the_results": {"notes": ["Relaxing forms new La–Co bonds of 2.66 Å in place of severed ones.", "It moves La atoms by up to 1.1 Å, so the values are of a face that has rearranged, and may no longer end as it was cut.", "Another cut of this face gives 0.81 J/m², as the mean of its two sides."]}, "run_times": {"this_property": ["The learned potential PET-OMat, first guess at the structure, which DFT may not use (24 atoms): 8 s on 4 vCPUs (AMD EPYC).", "The learned potential PET-OMat, screening and relaxations of candidate slabs, 3 runs (at most 112 atoms): from 53 s (1 face) to 3.9 min (8 faces) on 16 vCPUs, summing to 6.3 min.", "r²SCAN relaxation in a fixed cell, 6 runs (cell with vacuum): from 2.2 min (48 atoms, 16 k-points, 6 steps) to 15 min (96 atoms, 8 k-points, 9 steps) on 16 vCPUs (Intel Xeon), summing to 49 min.", "r²SCAN single point, 10 runs: from 2.4 min (48 atoms, 36 k-points, cell with vacuum) to 10 min (48 atoms, 180 k-points) on 16 vCPUs, summing to 57 min.", "Together these used 30 vCPU-hours.", "These runs were for 6 cuts of its faces together."]}}